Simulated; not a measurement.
{"formula": "Ag3AuF8", "space_group": "C222", "property": "surface energy and work function", "of": {"face": "(0 0 1)", "termination": "half a plane of AgF2, with Ag at 1.66 Å beneath it as cut"}, "method": {"name": "r²SCAN on a slab", "program": "dft", "known_error": "In our r²SCAN tests on four faces of Fe and Ni, work functions were 0.25 to 1.0 eV too low, and Fe's mean surface energy matched measurement; other magnets' are untested."}, "notes": ["The slab was started in the crystal's magnetic order, and no other was tried at the face.", "The surface stress is rough: in our test on one face of a metal, it went from 0.8 to 1.9 N/m with the mesh and the thickness.", "The moments are sizes, for each element's outermost atoms, however deep those lie. Each is within a sphere whose radius is about 0.4 of its atom's shortest bond, so a change in that bond at the face changes the value by that alone.", "The cut leaves half of one plane on each side, and a face that ends in a whole plane can have very different values.", "The cut breaks 16.3 Ag–F (2.21 to 2.33 Å) bonds per nm², for the two new faces together.", "The slab is bare and stoichiometric. A learned potential (PET-OMat) chose its cut and starting positions, from which r²SCAN relaxed it, with its middle held. A reconstruction may have been missed, and no other thickness was tried.", "The values leave out spin–orbit coupling.", "The remaining notes are on the crystal's structure and ground state.", "Without a U, r²SCAN can turn an insulating oxide or halide with moments into a metal.", "r²SCAN can give a metal moments that are too large, or that the real one lacks, and can choose the wrong order."], "caution": "Some of these results are doubtful; see the notes after them.", "values": {"surface_energy_J_per_m2": 0.37, "work_function_eV": 6.93, "tensile_surface_stress_averaged_over_directions_N_per_m": -1.0, "outer_atoms_move_out_from_slab_middle_A": {"Ag": -0.77, "F": {"least": -0.84, "greatest": -0.01}}, "moment_within_spheres_of_topmost_atoms_μB": {"Ag": 0.14}, "their_moment_within_spheres_in_the_crystal_μB": {"Ag": 0.33}}, "structure": {"cell": {"a": 5.413, "b": 11.318, "c": 6.567}, "sites": [["Ag", "2a", 0, 0, 0], ["Ag", "4k", 0.25, 0.25, 0.7465], ["Au", "2d", 0, 0, 0.5], ["F", "4g", 0, 0.195, 0], ["F", "4h", 0, 0.2399, 0.5], ["F", "8l", 0.2511, 0.4958, 0.7112]], "relaxed_in": "r²SCAN", "starting_structure": "a calculated one from the Alexandria database", "slab": {"atoms": 48, "thickness_A": 13.1, "surface_cell": {"a": 5.41, "b": 11.32, "gamma": 90.0}}}, "ground_state": {"method": "r²SCAN", "program": "dft", "energy_above_hull_meV_per_atom": 116, "magnetic_order": "antiferromagnetic"}, "notes_on_the_results": {"notes": ["Relaxing forms new Ag–F bonds of 2.12 Å in place of severed ones.", "It moves Ag atoms by up to 2.7 Å, so the values are of a face that has rearranged, and may no longer end as it was cut.", "Relaxed in a learned potential, the crystal itself gains a little by distorting, which may have lowered this surface energy by up to 0.03 J/m².", "The atoms of so soft a crystal can stay where the learned potential left them, with forces under the limit, so the outer atoms' moves are unsure."]}, "run_times": {"this_property": ["The learned potential PET-OMat, first guess at the structure, which DFT may not use (24 atoms): 11 s on 4 vCPUs (Intel Xeon).", "The learned potential PET-OMat, screening and relaxations of candidate slabs, 6 runs: from 13 s (at most 96 atoms) to 14 min (at most 96 atoms, 9 faces) on 16 vCPUs, summing to 42 min.", "r²SCAN relaxation in a fixed cell, 2 runs (120 atoms, 12 k-points, spin-polarised, cell with vacuum): 30 min (23 steps) and 59 min (14 steps) on 32 vCPUs.", "r²SCAN relaxation in a fixed cell, 2 runs (spin-polarised, cell with vacuum): 12 min (48 atoms, 28 k-points, 8 steps) and 31 min (96 atoms, 14 k-points, 12 steps) on 16 vCPUs (Intel Xeon).", "r²SCAN single point, 2 runs (120 atoms, 27 k-points, spin-polarised, cell with vacuum): 9.4 to 21 min each on 32 vCPUs.", "r²SCAN single point, 5 runs (spin-polarised): from 2.9 min (48 atoms, 250 k-points) to 13 min (24 atoms, 690 k-points) on 16 vCPUs, summing to 34 min.", "Together these used 96 vCPU-hours.", "These runs were for 4 cuts of its faces together."]}}